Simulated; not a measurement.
{"formula": "MgGa2VO6", "space_group": "P1", "property": "refractive index and optical absorption", "method": {"name": "r²SCAN+U by independent particles, moved to HSE06's gap, without excitons, local fields, phonons or spin–orbit coupling", "program": "dft", "known_error": "We have no test on magnets, and in our tests on 54 other crystals with direct gaps over 1.2 eV, it missed the refractive index measured below the gap by 3% on average."}, "notes": ["The onsets share the error of HSE06's gap. In our tests on seven magnetic oxides of Ti or V, HSE06's gap was 0.9 to 2.2 eV wider than the measured one.", "Coordinates of k are in the reciprocal axes of the conventional cell.", "The remaining notes are on the crystal's structure and ground state.", "r²SCAN+U can choose the wrong magnetic order, or give one to a crystal that really has none.", "A U can give moments to a compound with one d electron that really has none, as it does the metal SrVO₃, and VO₂, whose ions really pair."], "caution": "Some of these results are doubtful; see the notes after them.", "values": {"refractive_index_at_long_wavelengths": 2.03, "electronic_permittivity": 4.13, "refractive_index_at_589_nm": 2.09, "refractive_index_at_589_nm_by_polarisation": {"at 45° from c": 2.02, "at 20° from b": 2.08, "at 26° from a": 2.16}, "birefringence_at_long_wavelengths": 0.124, "birefringence_at_589_nm": 0.141, "abbe_number": 22, "onset_of_direct_absorption_at_1_per_μm_eV": 3.02, "onset_above_band_gap_eV": 0.06, "onset_of_direct_absorption_at_10_per_μm_eV": 4.75, "direct_absorption_at_589_nm_per_μm": 0, "efficiency_of_an_ideal_solar_cell_0.5_μm_thick_by_direct_absorption_percent": 3.4}, "structure": {"cell": {"a": 4.941, "b": 5.034, "c": 5.33, "alpha": 62.17, "beta": 89.59, "gamma": 60.98}, "sites": [["Mg", "1a", 0, 0, 0], ["Ga", "1a", 0.2962, 0.4176, 0.8699], ["Ga", "1a", 0.7804, 0.4417, 0.359], ["V", "1a", 0.496, 0.0052, 0.4866], ["O", "1a", 0.1, 0.4988, 0.1861], ["O", "1a", 0.2354, 0.8952, 0.6829], ["O", "1a", 0.4109, 0.912, 0.1849], ["O", "1a", 0.5957, 0.2131, 0.6777], ["O", "1a", 0.6891, 0.2236, 0.1905], ["O", "1a", 0.8955, 0.5395, 0.6672]], "relaxed_in": "r²SCAN+U (U = 1 eV on V)", "starting_structure": "a calculated one from the Alexandria database"}, "ground_state": {"method": "r²SCAN+U", "program": "dft", "energy_above_hull_meV_per_atom": 63, "magnetic_order": "ferromagnetic", "kind_of_order_is_decided_in_this_method": false}, "notes_on_the_results": {"notes": ["Every transition is moved up by 1.63 eV, which makes the least direct gap 3.02 eV, as in HSE06. The band gap in HSE06 is 2.97 eV, and without phonons nothing is absorbed between the two.", "The transition across r²SCAN+U's least direct gap, at a point near k = (0.56, 0.33, 0.2), is weak: its Kane energy 2|p|²/m is 0.06 eV, as a mean over polarisations. No transition at that point up to 3.0 eV higher has a mean Kane energy of 1 eV.", "Some polarisation reaches 1 per μm at 3.02 eV, and at 3.10 eV all of them do, a spread of 0.09 eV. The first polarisation lies at 33° from b and the last at 29° from a, 88° apart.", "Up to 10 eV, the mean ε₂, smoothed by 0.1 eV, has peaks of 0.71 at 3.3 eV, 2.8 at 5.7 eV and 5.8 at 8.1 eV.", "Sunlight (AM1.5G) offers 2.1 mA/cm² above the band gap of 2.97 eV, of which a film 500 nm thick on a mirror, with no reflection at its front, absorbs 1.4 by direct transitions. With only the radiative loss of a perfect absorber with that gap, a film's efficiency would be 3.4%. That is as uncertain as the absorption near the edge.", "The shift exceeds the gap that it corrects, so the strength of the absorption near the edge is uncertain. Where that absorption is strong, the index is uncertain too, even at long wavelengths. In a magnet one shift for all transitions is crude, and those within an ion's own shell, which colour many such crystals, are missing.", "The remaining notes are on the crystal's structure and ground state.", "The magnetic order is undecided, since the lowest states are too close to rank with confidence.", "The gap depends on the order: in r²SCAN+U and on the same k-points, another state, with opposed spins and no net moment, has a gap that is 0.12 eV wider."]}, "run_times": {"this_property": ["HSE06 single point with band energies (10 atoms, 80 k-points, bands at 7 k-points, spin-polarised): 43 s on 16 vCPUs (AMD EPYC).", "r²SCAN+U single point with independent-particle optics, 2 runs (10 atoms, 384 k-points, spin-polarised): 65 s (1 k-point for the optics, 18 empty bands) and 5.6 min (30 empty bands, k·p interpolation between the k-points) on 16 vCPUs (AMD EPYC).", "Together these used 2.0 vCPU-hours."]}}